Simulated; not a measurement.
{"formula": "RbH2PO3", "space_group": "P2_1/c", "property": "point defect", "of": {"defect": "interstitial O"}, "method": {"name": "r²SCAN supercell at one k-point, searched from several starting structures in PBEsol, corrected for its size, and set against HSE06's band edges", "program": "VASP 6.6.1, with our DFT code for the band edges and the permittivity, and pydefect 0.10.1 for the correction"}, "notes": ["Charges from +2 to −2 were calculated, in a supercell of 112 atoms whose images lie 11.5 Å apart. There, at one mean-value k-point, away from Γ, VASP relaxed 16 defect structures with PBEsol, and then, with r²SCAN, the best at each charge that the defect held. A relaxation stops, often at its first step in the second functional, once it is predicted to gain under 4 meV more in the first or 8 meV in the second, and that gain is counted. One that runs out of steps may have up to 50 meV left. The size correction (after Kumagai and Oba) uses a static permittivity of 4.7 to 5.6 by axis.", "Each charge's spin was chosen at a k-point that splits degenerate levels, and in PBEsol unless another came close there, so a higher one may be the true one. Only its likeliest places were calculated, so a lower one may have been missed. Only the nearest neighbours are listed, so longer bonds may be left out.", "The remaining notes are on the crystal's structure and ground state.", "The gap in r²SCAN is typically 20 to 30% too narrow, by our tests."], "caution": "Some of these results are doubtful; see the notes after them.", "structure": {"cell": {"a": 7.547, "b": 8.695, "c": 12.535, "beta": 102.59}, "sites": [["Rb", "4e", 0.0531, 0.0192, 0.2305], ["Rb", "4e", 0.3992, 0.2408, 0.4875], ["H", "4e", 0.1945, 0.5906, 0.0187], ["H", "4e", 0.2676, 0.5916, 0.5487], ["H", "4e", 0.2357, 0.1505, 0.6931], ["H", "4e", 0.3704, 0.6384, 0.2444], ["P", "4e", 0.0719, 0.715, 0.0027], ["P", "4e", 0.4738, 0.5022, 0.2529], ["O", "4e", -0.0008, 0.7368, 0.1036], ["O", "4e", 0.062, 0.1891, 0.604], ["O", "4e", 0.1943, 0.6436, 0.4815], ["O", "4e", 0.3297, 0.1291, 0.7612], ["O", "4e", 0.395, 0.0052, 0.1374], ["O", "4e", 0.4497, 0.5149, 0.847]], "relaxed_in": "r²SCAN", "starting_structure": "a measured one from the Crystallography Open Database"}, "values": {"stable_charges": null, "transition_levels": null, "formation_energy_with_fermi_level_at_valence_band_top_eV": null, "formation_energy_with_fermi_level_in_mid_gap_eV": null}, "ground_state": {"method": "r²SCAN", "program": "our DFT code", "energy_above_hull_meV_per_atom": 4, "magnetic_order": "none"}, "notes_on_the_results": {"notes": ["The band edges are HSE06's, by our DFT code, 8.1 eV apart. Aligned by the mean electrostatic potential, HSE06's valence-band top lies 0.77 eV below r²SCAN's, and its conduction-band bottom 0.25 eV above r²SCAN's, whose gap is 7.08 eV with the supercell's settings. Unless it is said below, a deep level stays put while those edges move, so its depth changes by that edge's shift.", "The defect's levels aren't settled, since at a charge of +2 a run didn't finish or didn't settle.", "The study goes on without counting those runs of the defect, so none of the numbers below is settled. As the Fermi level rises through the gap, the defect's charge goes from +1 to 0, then −1, then −2. (+1/0) lies 1.98 eV above the valence-band top and 6.12 eV below the conduction-band bottom. (0/−1) lies 2.01 eV above the valence-band top and 6.09 eV below the conduction-band bottom. (−1/−2) lies 5.29 eV above the valence-band top and 2.81 eV below the conduction-band bottom.", "At a charge of −2, it has 1 P at 1.53 Å, and one H atom has moved 1.8 Å away from it. At a charge of −1, with one unpaired electron and 59% of the atoms' spin on one H, it has 1 P at 1.51 Å, and one H atom has moved 1.8 Å away from it. At a charge of 0, it has 1 O at 1.54 Å and 1 P at 1.81 Å. At a charge of +1, with one unpaired electron and 94% of the atoms' spin on two O, it has 1 O at 1.35 Å, and 2 H atoms have moved 0.6 to 0.7 Å away from it.", "Formation energy, not settled: 3.56 eV with the Fermi level in mid-gap (3.62 eV at the valence-band top and −3.30 eV at the conduction-band bottom), with a chemical potential, counted from the element at 0 K, of −3.41 eV for O, in equilibrium with solid PH₃ from our own calculations, solid Rb₂HPO₃ (structure by analogy), solid RbH₂PO₄ from the Materials Project and solid RbPO₃ from the Materials Project. By these energies the crystal can't form from H₂ and O₂ at 1000 K and 1 bar (−0.71 eV for H and −1.10 eV for O), so, of the growths that its competing phases allow, the one that needs the least of those gases is taken, whether or not it is the best. Where the energy is below zero, the defect would form until it had moved the Fermi level. These energies put the crystal 4 meV per atom above its competing phases of other formulas, which is within the functional's error, so it is taken as level with them, which narrows the chemical potentials' range or fixes them.", "At a charge of −2 the defect can capture a hole from the valence-band top, which frees 5.29 eV. Its luminescence isn't settled, since its levels aren't, so these numbers are only for information. The atoms then move, by 5.6 amu^½ Å in mass-weighted distance, and give 2.11 eV to phonons, so the emission peaks at 3.18 eV. Of that relaxation, 0.37 eV is the correction for the cell's size, mostly for the ions' polarisation beyond it. The motion and its forces are only those within the cell. By the forces that set off that motion, the phonons' mean energy is 59 meV, and so the Huang–Rhys factor is 36. That makes the band 0.83 eV wide at half its height in the cold, and 0.92 eV at 300 K. The two states' parabolas cross 1.2 eV up, which is the classical barrier to capture without light. Any error in HSE06's gap passes into these energies.", "At a charge of +2 at least one starting structure didn't settle, or rearranged the whole cell, and is left out."], "on_the_method": {"known_error": "This sort of defect wasn't checked systematically, but donors' levels deeper than 0.1 eV were 0.4 eV from measured ones on average, and anion vacancies' 0.6 eV; formation energies were 0.5 eV off for Schottky and Frenkel pairs, nearly all in halides, and a like calculation of neutral oxygen vacancies was 0.8 eV off."}}, "run_times": {"this_property": ["Our DFT code, r²SCAN single point (56 atoms, 12 k-points): 10 s on 16 vCPUs (AMD EPYC).", "Our DFT code, HSE06 single point with band energies (56 atoms, 12 k-points, bands at 2 k-points): 3.8 min on 32 vCPUs (AMD EPYC).", "Our DFT code, r²SCAN single point with band energies (56 atoms, 24 k-points, bands at 4 k-points): 12 s on 16 vCPUs (AMD EPYC).", "Our DFT code, r²SCAN DFPT Γ-point phonons, permittivity and Born charges with their ground state (56 atoms, 12 k-points, further k-points of its own for the field's response): 2.8 min on 16 vCPUs (AMD EPYC).", "pydefect, finite-size charge corrections, 14 runs: 2 to 4 s each on 4 vCPUs (AMD EPYC), summing to 40 s.", "Its runs, timed or not, include those on the perfect crystal, and any on an element, but not those behind its hull of competing phases."]}}